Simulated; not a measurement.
{"formula": "LaP", "space_group": "Fm-3m", "property": "Seebeck coefficient against doping and temperature", "of": {"carriers": "electrons"}, "method": {"name": "Boltzmann equation at a constant relaxation time, on HSE06's bands with spin–orbit coupling, as our own script fitted them to its levels and r²SCAN's", "program": "The DFT code and BoltzTraP2 26.3.1", "known_error": "In our tests on five undoped semimetals at 300 K, it had the wrong sign in two, and missed the measured coefficients by 8 to 79 μV/K, while it gave another, Fe₂VAl, a false gap of about 1 eV. In later tests with the DFT code on ScAs and WSi₂, whose bands overlap by over 1 eV, it had the right signs, and missed their small coefficients by up to 7 μV/K. In our tests on 16 doped crystals with gaps under 1 eV in r²SCAN, it missed 66 measured coefficients by 20 μV/K in the median, and nine in ten by under 70."}, "notes": ["BoltzTraP2 interpolated the bands from 170 k-points that symmetry leaves distinct, and misses further points near the edges by about 1 meV.", "The undoped values hang on the gap, and the coefficient above all on the assumption that electrons and holes have the same relaxation time.", "Each mass is that of one parabolic band with as many electrons and the same conductivity or Seebeck coefficient. Those are of the electrons alone, and count the undoped crystal's own among them.", "While one sign of carrier conducts, the coefficient depends on how the relaxation time changes with energy, and not on its length. The second set of values has scattering in proportion to the density of states, which in doped crystals missed measurements by more, nearly always falling short, and sometimes had the wrong sign.", "The highest power factor is sought among the dopings of 10¹⁷ to 10²¹ per cm³ that give the coefficient the carriers' own sign, and leave the Fermi level within 0.5 eV of the gap.", "Doping only moves the Fermi level in the static crystal's bands, which is crude at 10²¹ per cm³. Phonon drag and polarons are left out, and whether the crystal can be so doped or so heated isn't calculated."], "caution": "Some of these results are doubtful; see the notes after them.", "values": {"net_doping_per_cm3": [1e+18, 1e+19, 1e+20, 1e+21], "seebeck_coefficient_microvolt_per_K": {"300 K": [-165, -188, -65, null], "600 K": [-92, -140, -120, null], "900 K": [-62, -84, -143, null]}, "seebeck_coefficient_with_scattering_by_density_of_states_microvolt_per_K": {"300 K": [-154, -138, -31, null], "600 K": [-107, -122, -68, null], "900 K": [-96, -102, -91, null]}, "conductivity_over_relaxation_time_1e18_per_ohm_m_s": {"300 K": [0.61, 2.0, 15, null], "600 K": [2.9, 3.5, 15, null], "900 K": [6.9, 7.2, 15, null]}, "undoped_seebeck_coefficient_microvolt_per_K": {"300 K": -120, "600 K": -85, "900 K": -59}, "undoped_seebeck_coefficient_with_scattering_by_density_of_states_microvolt_per_K": {"300 K": -129, "600 K": -104, "900 K": -95}, "undoped_conductivity_over_relaxation_time_1e18_per_ohm_m_s": {"300 K": 0.54, "600 K": 2.9, "900 K": 6.8}, "undoped_carriers_of_each_sign_per_cm3": {"300 K": 1.9e+18, "600 K": 1.2e+19, "900 K": 3.2e+19}, "fermi_level_above_the_conduction_band_bottom_eV": {"300 K": [-0.03, 0.02, 0.15, null], "600 K": [-0.03, 0.0, 0.13, null], "900 K": [-0.02, 0.0, 0.11, null]}, "conductivity_mass_in_electron_masses": {"300 K": [0.14, 0.15, 0.18, null], "600 K": [0.17, 0.17, 0.2, null], "900 K": [0.2, 0.2, 0.21, null]}, "seebeck_mass_in_electron_masses": {"300 K": [0.44, 0.44, 0.48, null], "600 K": [0.47, 0.47, 0.5, null], "900 K": [0.5, 0.5, 0.52, null]}, "highest_power_factor_over_relaxation_time_1e10_W_per_m_K2_s": {"300 K": 8.1, "600 K": 21, "900 K": 37}, "doping_at_that_power_factor_per_cm3": {"300 K": 3e+19, "600 K": 1e+20, "900 K": 3e+20}, "seebeck_coefficient_at_that_power_factor_microvolt_per_K": {"300 K": -131, "600 K": -118, "900 K": -107}, "gap_of_these_bands_eV": 0.07}, "structure": {"cell": {"a": 6.05}, "sites": [["La", "4a", 0, 0, 0], ["P", "4b", 0.5, 0.5, 0.5]], "relaxed_in": "r²SCAN+rVV10", "starting_structure": "a measured one from the Crystallography Open Database"}, "ground_state": {"method": "r²SCAN+rVV10", "program": "dft", "energy_above_hull_meV_per_atom": 0, "magnetic_order": "none"}, "notes_on_the_results": {"notes": ["The bands are r²SCAN's, corrected by a fit to HSE06's own levels at 58 k-points. Near the edges the fit misses a point that is left out of it by about 2 meV, on average.", "The bands have a gap of 0.07 eV, against a gap of 0.05 eV in r²SCAN with spin–orbit coupling. A narrow gap or an overlap can change much with the method, and these results with it. HSE06 places f bands only roughly, so these results would be unreliable if the narrow f bands of La lay near a band edge, which this calculation doesn't tell.", "Within 0.3 eV of their bottom, the conduction bands have minima at X (3 valleys). Valleys with a barrier of under 15 meV between them count as one.", "If the real crystal has a gap, even HSE06 may leave it too narrow or closed, since the structure was relaxed without one, which can move the bonds that set it.", "The undoped crystal's own electrons and holes change the coefficient by 10 μV/K or more up to 10¹⁹ per cm³ at 300 K, up to 10¹⁹ at 600 K and up to 10²⁰ at 900 K, and the second set's often at heavier doping and lower temperature too. Those values hang on the gap, and on giving electrons and holes the same relaxation time.", "A null Seebeck coefficient at one doping is where the Fermi level would lie over 0.5 eV beyond the gap, which wasn't calculated.", "The remaining notes are on the crystal's structure and ground state.", "The ground state's bands, in r²SCAN+rVV10, touch or overlap only slightly, and that functional can close a real gap."]}, "run_times": {"this_property": ["r²SCAN single point, 2 runs (2 atoms): 4 s (6×6×6 k-mesh) and 7 s (16×16×16 k-mesh) on 4 vCPUs (AMD EPYC).", "r²SCAN single point with band energies, 3 runs (2 atoms, 9×9×9 k-mesh): from 4 s (bands at 3 k-points) to 6 s (bands at 132 k-points) on 4 vCPUs (AMD EPYC), summing to 15 s.", "r²SCAN+SOC single point with band energies, 6 runs (2 atoms, 1,024 k-points): from 7 s (bands at 23 k-points) to 10 s (bands at 60 k-points) on 4 vCPUs (AMD EPYC), summing to 48 s.", "Gaussian-process model of a hybrid's correction to the bands, 3 runs: 2 s each on 4 vCPUs (AMD EPYC), summing to 6 s.", "HSE06+SOC single point with band energies, 2 runs (2 atoms, 5×5×5 k-mesh, light settings): 21 s (bands at 28 k-points) and 21 s (bands at 20 k-points) on 16 vCPUs (AMD EPYC).", "BoltzTraP2, band interpolation and Boltzmann transport (2 atoms, 4 bands, 170 irreducible k-points): 20 s on 4 vCPUs (AMD EPYC).", "BoltzTraP2, band interpolation and search for valleys (2 atoms, 4 bands, 170 irreducible k-points): 26 s on 4 vCPUs (AMD EPYC).", "Together these used 20 vCPU-minutes."]}}